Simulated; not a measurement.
{"formula": "TiO2", "space_group": "P4_2/mnm", "property": "point defect", "of": {"defect": "Zn on Ti's site"}, "method": {"name": "DD-RSH-CAM supercell at one k-point, with the atoms relaxed from where r²SCAN left them after a search in PBEsol, and corrected for its size, with r²SCAN's changes of energy in a larger supercell of 192 atoms", "program": "VASP 6.6.1, with our DFT code for the band gap and the permittivities, and pydefect 0.10.1 for the correction", "known_error": "This sort of defect wasn't checked systematically, but donors' levels deeper than 0.1 eV were 0.4 eV from measured ones on average, and anion vacancies' 0.2 eV; those tests had no larger supercell and no relaxation in the hybrid. This method failed a later check on impurities of many sorts, though it would have passed without the cases in Ge. It missed 6 of 24 measured levels, and we allowed at most a fifth. With each missed one put at a band edge, it was off by 19% of the gap on average, and a guess of mid-gap by 28%. That leaves out 82 more, which it hadn't settled or hadn't been run for. Of the 17 in hosts other than Ge it missed 3, and was off by 14%, against that guess's 25%."}, "notes": ["Charges from +2 to −2 were calculated, in a supercell of 78 atoms whose images lie 9.7 Å apart. There, at one mean-value k-point, away from Γ, VASP relaxed 25 defect structures with PBEsol, and then, with r²SCAN, the best at each charge that the defect held. A relaxation stops, often at its first step in the second functional, once it is predicted to gain under 4 meV more in the first or 8 meV in the second, and that gain is counted. One that runs out of steps may have up to 50 meV left. The size correction (after Kumagai and Oba) uses a static permittivity of over 200.", "Only the nearest neighbours are listed, so longer bonds may be left out.", "The remaining notes are on the crystal's structure and ground state.", "A real form can lie above another if it is made at high pressure or temperature. DFT can also misrank two forms, as r²SCAN puts rutile above anatase, and hcp Co above bcc.", "The gap in r²SCAN is typically 20 to 30% too narrow, by our tests."], "caution": "Some of these results are doubtful; see the notes after them.", "values": {"host_band_gap_eV": 4.07, "stable_charges": null, "transition_levels": [{"charges": "+1/-1", "above_valence_band_eV": null, "below_conduction_band_eV": null}, {"charges": "-1/-2", "above_valence_band_eV": 1.04, "below_conduction_band_eV": 3.03}]}, "structure": {"cell": {"a": 4.597, "c": 2.954}, "sites": [["Ti", "2a", 0, 0, 0], ["O", "4f", 0.3046, 0.3046, 0]], "relaxed_in": "r²SCAN", "starting_structure": "a measured one from the Crystallography Open Database"}, "ground_state": {"method": "r²SCAN", "program": "our DFT code", "energy_above_hull_meV_per_atom": 14, "magnetic_order": "none"}, "notes_on_the_results": {"notes": ["VASP then relaxed the perfect cell and five of the defect's structures in DD-RSH-CAM, on the same lattice. The perfect cell's atoms moved by up to 0.01 Å, which gained 0.06 eV, and the defect's structures were given the same moves beforehand. The valence-band top is the perfect cell's highest level, moved by r²SCAN's step from its k-point to the true top. The gap of 4.07 eV is DD-RSH-CAM's by our DFT code on r²SCAN's structure, plus the 0.02 eV by which relaxing widened it at the cell's k-point. DD-RSH-CAM's share of exact exchange falls from 100% at short range to 14% at long range, which is the inverse of the crystal's electronic permittivity, and is half way between at 0.3 Å. Where a band edge is made of d levels whose shell isn't full, DD-RSH-CAM's gap can be far too wide: by 1 to 3 eV in the monoxides from MnO to NiO (Liu et al., 2020, J. Phys.: Condens. Matter 32, 015502). In our tests it is 0.7 eV too wide in TiO₂, whose shell is empty, and in LiCoO₂, whose cobalt has no moment, it is 6.5 eV where HSE06 gives 4.2.", "The study in r²SCAN has these doubts. The closed shell at a charge of 0 came out unstable beside a stable open one, from whose structure it wasn't started. So a lower form or spin of it may have been missed, and its energy and levels aren't settled. The hybrid started only from its structures, so a level beside a charge of 0 isn't settled here either.", "With r²SCAN, VASP also relaxed the states that are stable or nearly so in a larger supercell, of 192 atoms whose images lie 13.0 Å apart, and corrected them likewise. That changed their energies by +0.08 eV at +1, +0.01 eV at 0, −0.02 eV at −1 and +0.08 eV at −2. DD-RSH-CAM wasn't run in that cell, and its energies at those charges are given the same changes.", "As the Fermi level rises through the gap, the defect's charge seems to go from +1 to −1, then −2. (+1/−1) isn't settled, and came out 0.92 eV above the valence-band top and 3.15 eV below the conduction-band bottom. It takes more than one electron at once (negative U), and there the charge 0 lies 0.46 eV higher. (−1/−2) lies 1.04 eV above the valence-band top and 3.03 eV below the conduction-band bottom.", "Counting from the valence-band top, the study from r²SCAN's energies, in HSE06's gap of 3.4 eV, has (+1/−2) at 0.38 eV. That puts (+1/−2) 3.00 eV below HSE06's conduction-band bottom. Not all of that study's levels are settled.", "At a charge of −2, it has 6 O at 2.08 Å, where Ti had 6 O at 1.94 to 1.99 Å. At a charge of −1, with one unpaired electron and 76% of the atoms' spin on one O, it has 6 O at 2.04 to 2.13 Å, where Ti had 6 O at 1.94 to 1.99 Å. At a charge of +1, with one unpaired electron and 87% of the atoms' spin on two O, it has 5 O at 1.89 to 2.21 Å, where Ti had 6 O at 1.94 to 1.99 Å (of which 1 O is now 2.32 Å away), and lies 0.4 Å off the site, and one O atom has moved 1.2 Å off its site, and two O have formed a bond of 1.31 Å.", "At a charge of +2 the run of a structure that isn't among the stable ones in r²SCAN didn't finish soundly, and is left out.", "The defect's own relaxation in DD-RSH-CAM gained 0.21 eV at +1, 0.11 eV at 0, 1.08 eV at −1 and 0.05 eV at −2.", "The following capture's numbers are only for information, and aren't settled, since one of its two states isn't counted as stable. At a charge of +1 the defect can capture an electron from the conduction-band bottom, which frees 2.69 eV. The atoms then move, by 2.4 amu^½ Å in mass-weighted distance, and give 1.55 eV to phonons, so the emission peaks at 1.14 eV. Of that relaxation, 0.31 eV is the correction for the cell's size, mostly for the ions' polarisation beyond it. The motion and its forces are only those within the cell. By the forces that set off that motion, the phonons' mean energy is 90 meV, and so the Huang–Rhys factor is 17. That makes the band 0.88 eV wide at half its height in the cold, and 0.91 eV at 300 K. The two states' parabolas cross 0.21 eV up, which is the classical barrier to capture without light. Any error in DD-RSH-CAM's gap passes into these energies. This capture is at the level (+1/0), 1.38 eV above the valence-band top and 2.69 eV below the conduction-band bottom. That isn't among the levels above, since the state at a charge of 0 misses being stable by 0.46 eV where it comes nearest. In that state, it has 6 O at 1.94 to 2.22 Å, where Ti had 6 O at 1.94 to 1.99 Å, and lies 0.3 Å off the site, and one O atom has moved 1.0 Å off its site, and two O have formed a bond of 1.45 Å.", "This defect has settled charges or levels only in DD-RSH-CAM, so no other functional confirms them.", "Across a series of dopants on Ti's site in this crystal, r²SCAN, HSE06 and DD-RSH-CAM mostly agree on the trend of the levels that all three give as values. Among 10 dopants, 41 pairs of those levels have the same charges and lie at least 5% of the gap apart in some functional, and all three put 37 of these pairs in the same order. That leaves out any level that one of them doesn't settle, on which they may agree less. On whether a dopant can turn positive, negative, both or neither anywhere in the gap, they agree for 12 of the 13 whose stable charges all three give.", "The remaining notes are on the crystal's structure and ground state.", "The crystal lies 14 meV per atom above another structure of this formula, a measured one (COD 7206075) in space group I4_1/amd."]}, "run_times": {"this_property": ["Our DFT code, r²SCAN DFPT permittivity and Born charges with their ground state (6 atoms, 216 k-points, further k-points of its own for the field's response): 11 s on 4 vCPUs (AMD EPYC).", "Our DFT code, RPA@r²SCAN dielectric matrix at one q-point with its ground state (6 atoms, 8 k-points, 560 empty bands, 150 eV screening cutoff): 6 s on 4 vCPUs (AMD EPYC).", "Our DFT code, DD-RSH-CAM single point (6 atoms, 200 k-points): 11 s on 16 vCPUs (AMD EPYC).", "Our DFT code, DD-RSH-CAM's screened stand-in single point with band energies (6 atoms, 200 k-points, bands at 3 k-points): 23 s on 16 vCPUs (AMD EPYC).", "Our DFT code, r²SCAN single point (6 atoms, 144 k-points): 5 s on 4 vCPUs (AMD EPYC).", "Our DFT code, HSE06 single point with band energies (6 atoms, 200 k-points, bands at 3 k-points): 17 s on 16 vCPUs (AMD EPYC).", "Our DFT code, r²SCAN single point with band energies (6 atoms, 490 k-points, bands at 4 k-points): 9 s on 4 vCPUs (Intel Xeon).", "Our DFT code, r²SCAN DFPT Γ-point phonons, permittivity and Born charges with their ground state (6 atoms, 216 k-points, further k-points of its own for the field's response): 23 s on 4 vCPUs (AMD EPYC).", "Our DFT code, r²SCAN DFPT Γ-point phonons with their ground state (6 atoms, 882 k-points): 14 s on 16 vCPUs (AMD EPYC).", "pydefect, finite-size charge corrections, 36 runs: 1 to 6 s each on 4 vCPUs, summing to 78 s.", "Its runs, timed or not, include those on the perfect crystal, and the semilocal search for the defect's structures."]}}